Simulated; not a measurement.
{"what": "the F 1s, W 4f and O 1s XPS lines at a defect", "defect": "a vacancy of Se", "passivant": "2 F", "place": "1.6 Å into the monolayer WSe₂ from interface 1, monolayer WSe₂ under amorphous HfO₂", "stack": "amorphous HfO₂ on monolayer WSe₂", "series": ["XPS lines: the passivants of one Se vacancy (at Se7, a vacancy of Se) in a stack of amorphous HfO₂ on monolayer WSe₂, by the passivant"], "model": "The clean cell has 210 atoms and is 13.2 × 11.4 Å in the plane. It repeats 6 Å of monolayer WSe₂ and 14 Å of amorphous HfO₂, with no vacuum. The periodic stack alternates unstrained monolayer WSe₂ with amorphous HfO₂, whose outermost O atoms are 12 Å apart, across van der Waals gaps. Two Se atoms have weak bonds, of 3.2 and 3.3 Å, to exposed Hf. The oxide's faces have 2.7 hydroxyl groups per nm². The oxide was melted and quenched alone, between flat walls, on the learned potential NEP89, and then annealed on the learned potential PET-MAD, while a restraint kept the film from polarising along the normal. This one was chosen from 8 that r²SCAN+rVV10 relaxed, by their energies, gaps, built-in fields and odd coordinations. r²SCAN+rVV10 aged it by keeping whichever of 126 local disturbances lowered it, and relaxed its atoms and its period. It is one model of many possible local structures.", "method": "XPS binding energies by ΔSCF in VASP 6.6.1, with plane waves to 420 eV and PAW potentials, in the screened hybrid HSE06, the meta-GGA r²SCAN and the GGA PBEsol, each self-consistent. A binding energy is the total energy with one core electron taken from one atom, less the ground state's, with the atoms held. The valence electrons relax about the hole. The hole is spherical and has no spin, and the other core electrons are frozen, so there are no multiplets, spin–orbit splittings, satellites or widths. The structures were relaxed beforehand in our DFT code's HSE06 with D3(BJ). The runs have the one k-point (¼, ¼, ¼). The electron leaves the cell, and the hole's periodic images are removed by this study's own solution of Komsa and Pasquarello's model, with the layers' calculated optical permittivities. That leaves a lone hole at its nearest interface, with the thick layer on each side going on for ever, and with any layer of under 8.5 Å between them as it is. No layer has free carriers. That model has 0.9 Å of vacuum on each side of the monolayer, which best fitted the calculated potential about holes in such stacks. The defect has the lowest form that a search found near its site, from starts that were built by rule or proposed by learned potentials. It's named as it was built, and its bonds show what it became. Only a few of the added and near atoms have a hole. Most near ones were picked for a bond to an added atom or for the largest change of their potential in our DFT code, so they aren't typical. Each charge has the spin that a search for lower electronic states found in our DFT code, and keeps it with the hole. Of the charges that stayed at the defect, those given are up to three that HSE06 has lowest as the Fermi level crosses the gap of monolayer WSe₂, with the one at its top, and the neutral one of a bare O vacancy. None under −4 was tried, and those over +4 only for some impurities and added protons. The defect's own images are removed by that model too, with static permittivities, and its cell is lined up with the clean stack at the far atoms. The PAW files are F, H, Hf_sv_GW, O, Se_GW and W_sv_GW. VASP's warning from BRMIX comes once, as a charged cell's run starts from neutral atoms' densities, and is harmless there. Where mixing didn't settle, a run went on by direct minimisation, and any error from FEXCP is that first try's.", "known_errors": "Against measurements, this study's HSE06 values (r²SCAN's at metals) were off on average by 0.32 eV (28.4%) in 55 shifts of atoms at interfaces or defects (with the right sign in 50 of the 51 of 0.3 eV or more), 0.33 eV (12.1%) in 16 shifts between layers (with the right sign in 16 of the 16 of 0.3 eV or more) and 0.42 eV (42% of a typical shift of 1 eV) in 38 lines counted from another element's or from a metal's Fermi level. Our marks are 25% with nine right signs in ten for each of the first two groups, and 0.5 eV for the third. By those, the first misses. Without GeO₂'s values, whose miss led us to change Ge's PAW file, the first group was 0.29 eV (26.6%) off, and the first misses. 49 more measured values have no calculated one. A measured peak's assignment to a bonding is itself often inferred, and some were measured on another shell, as Ga's and Ge's 3d. Of the shifts in the first two groups, W's 3 were 0.08 eV (22%) off, too small; O's 12 were 0.50 eV (32.1%) off. As a test of the frozen core, HSE06's shifts between gas molecules were set against all-electron ΔSCF in PySCF: F 1s was, on average over 9 shifts, 0.05 eV (3%) off, mostly too large; W 4f was, in one shift, 0.20 eV (5%) too large; O 1s was, on average over 15 shifts, 0.02 eV (1%) off. In r²SCAN, a cell of twice the area moved six shifts in three clean stacks by up to 0.04 eV (4% of a shift of 1 eV), and a 4 × 4 mesh of k-points by up to 0.01. A shift between two layers includes this model's interface dipole. Its error can only be judged from the band offsets, which have the functional's own error too. Over this study's defects the size checks average 0.02, 0.03 and 0.07 eV at charges 0, ±1 and ±2 (about 9, 3 and 6% of the initial-state changes), though far-reaching forms have none. At ±3 and ±4, where few have one, the correction for the defect's images averages 0.4 eV (25%). No higher charge has one, so those are the least sure. ", "notes": ["An unpaired electron splits the lines of the atoms that it lies on, and the values are of the mean."], "conventions": "A shift is positive where the binding energy is higher, and counts from a layer's mean line in the clean stack: W 4f from that of the monolayer WSe₂ and O 1s from that of the amorphous HfO₂. A mean line is that of the layer's regular inner atoms, with their mean initial state and the mean screening of up to three of them. A shift's initial-state part is that of the core's Kohn–Sham level in the ground state, and its final-state part is the rest, which comes from how the hole is screened. Each binding energy is calculated as a difference from the same line in a gas, and put on an absolute scale by the measured F 1s at 694.23 eV in HF (as given in Huang, J. Chem. Theory Comput., 20, 7990, 2024), W 4f₇/₂ at 37.92 eV in W(CO)₆ (as given in Chen, Lawrence Berkeley Laboratory preprint LBL-11443, 1980) and O 1s at 539.9 eV in H₂O (as given in Huang, J. Chem. Theory Comput., 20, 7990, 2024). A shift uses no measured value. The valence edge of monolayer WSe₂ is the lone sheet's, at the layer's middle in the clean stack, in each functional's own bands, and a crystal's includes spin–orbit coupling. Its distance from this cell's last filled level is our DFT code's, with r²SCAN's for PBEsol. A measurement from the Fermi level is higher by that level's height over the edge. An IAO charge is an atom's charge in our DFT code's intrinsic atomic orbitals, in HSE06, without the hole. Atoms keep their numbers in the clean stack. A depth counts from the plane that divides two layers, which an interface's own atoms can lie on either side of. Interface 1 is monolayer WSe₂ under amorphous HfO₂. Interface 2 is monolayer WSe₂ over amorphous HfO₂. Added atoms follow the last. A change is an atom's binding energy with the defect, less its own in the clean stack. Places in Å count from the defect's centre, with z across the layers. In the model of the images the defect is three Gaussian charges of either sign, at that centre and 4 Å above and below it, which add up to its own and are fitted to the far atoms' levels.", "mean_lines_of_the_clean_stack": [{"line": "W 4f", "layer": "monolayer WSe₂", "inner_atoms": 16, "of_which_a_hole_counts_in_the_mean": 1, "shift_eV": "the zero", "W 4f₇/₂ binding energy from the valence edge of monolayer WSe₂, eV": {"HSE06": 31.66, "r²SCAN": 31.52, "PBEsol": 31.54}, "standard_deviation_of_their_initial_state_shifts_in_PBEsol_eV": 0.06, "slope_of_the_layer's_initial_state_shifts_along_z_in_PBEsol_eV_per_nm": 0.05, "part of the line that is screening by the other layers, in the continuum model, eV": 0.11}, {"line": "O 1s", "layer": "amorphous HfO₂", "inner_atoms": 68, "of_which_a_hole_counts_in_the_mean": 3, "shift_eV": "the zero", "O 1s binding energy from the valence edge of monolayer WSe₂, eV": {"HSE06": 529.74, "r²SCAN": 529.91, "PBEsol": 530.18}, "standard_deviation_of_their_initial_state_shifts_in_PBEsol_eV": 0.26, "slope_of_the_layer's_initial_state_shifts_along_z_in_PBEsol_eV_per_nm": -0.06, "part of the line that is screening by the other layers, in the continuum model, eV": 0.0}], "the_same_atoms_in_the_clean_stack": [{"atom": "W17", "place": "3.2 Å into the monolayer WSe₂ from interface 2", "bonds_angstrom": {"Se40": 2.516, "Se18": 2.517, "Se8": 2.521, "Se39": 2.522, "Se19": 2.523, "Se7": 2.534}, "iao_charge": 0.31, "W 4f shift, eV": {"HSE06": 0.09, "r²SCAN": 0.09, "PBEsol": 0.08}, "parts_of_PBEsol's_shift_eV": {"initial_state": 0.09, "final_state": -0.01}}, {"atom": "O136", "place": "3.2 Å into the amorphous HfO₂ from interface 1", "bonds_angstrom": {"Hf94": 1.996, "Hf58": 2.031, "Hf63": 2.207}, "bond_angles_degrees": [99, 113, 126], "iao_charge": -0.73, "O 1s shift, eV": {"HSE06": 0.54, "r²SCAN": 0.55, "PBEsol": 0.51}, "parts_of_PBEsol's_shift_eV": {"initial_state": 0.49, "final_state": 0.02}}], "with_the_defect": [{"charge": "0", "net_spin_moment_mu_B": 0, "Fermi levels at which our DFT code's HSE06 has it lowest of the charges that stayed at the defect, in eV over the valence edge of monolayer WSe₂ where that layer comes nearest, in a gap of 1.75 eV": [0.0, 1.01], "place": "1.3 Å into the monolayer WSe₂ from interface 1", "new_bonds_angstrom": {"W6–F211": 2.17, "W17–F211": 2.22, "W20–F211": 2.19, "Hf94–F212": 1.93}, "atoms_with_a_hole": [{"atom": "F211", "which": "added", "place": "2.3 Å into the monolayer WSe₂ from interface 1", "bonds_angstrom": {"W6": 2.168, "W20": 2.186, "W17": 2.22}, "bond_angles_degrees": [95, 97, 97], "iao_charge": -0.45, "F 1s binding energy from the valence edge of monolayer WSe₂, eV": {"HSE06": 685.46, "r²SCAN": 685.7, "PBEsol": 685.85}}, {"atom": "F212", "which": "added", "place": "0.1 Å into the monolayer WSe₂ from interface 1", "bonds_angstrom": {"Hf94": 1.935}, "iao_charge": -0.54, "F 1s binding energy from the valence edge of monolayer WSe₂, eV": {"HSE06": 683.07, "r²SCAN": 683.35, "PBEsol": 683.53}}, {"atom": "W17", "which": "bonded to the added F", "place": "3.1 Å into the monolayer WSe₂ from interface 2", "bonds_angstrom": {"F211": 2.22, "Se40": 2.486, "Se19": 2.505, "Se18": 2.52, "Se39": 2.52, "Se8": 2.526}, "iao_charge": 0.47, "W 4f shift, eV": {"HSE06": 0.59, "r²SCAN": 0.56, "PBEsol": 0.53}, "parts_of_PBEsol's_shift_eV": {"initial_state": 0.58, "final_state": -0.05}, "change_eV": {"HSE06": 0.5, "r²SCAN": 0.47, "PBEsol": 0.45}, "parts_of_PBEsol's_change_eV": {"initial_state": 0.48, "final_state": -0.03}}, {"atom": "O136", "which": "5.1 Å from the defect's centre", "place": "3.3 Å into the amorphous HfO₂ from interface 1", "bonds_angstrom": {"Hf58": 1.982, "Hf63": 2.133, "Hf94": 2.154}, "bond_angles_degrees": [99, 118, 124], "iao_charge": -0.78, "O 1s shift, eV": {"HSE06": -0.05, "r²SCAN": -0.03, "PBEsol": -0.06}, "parts_of_PBEsol's_shift_eV": {"initial_state": -0.13, "final_state": 0.07}, "change_eV": {"HSE06": -0.59, "r²SCAN": -0.58, "PBEsol": -0.57}, "parts_of_PBEsol's_change_eV": {"initial_state": -0.62, "final_state": 0.05}}], "near_atoms_angstrom": {"F211": [-0.38, -0.08, -0.94], "F212": [0.63, 0.08, 1.2], "W17": [1.3, -1.01, -2.07], "W20": [-0.35, 1.8, -2.05], "Se18": [2.93, -0.09, -0.38], "W6": [-1.99, -1.03, -2.03], "Se21": [1.29, 2.74, -0.39], "Hf94": [0.34, 0.98, 2.88], "Se39": [1.29, -2.87, -0.37], "Se10": [-1.96, 2.7, -0.33], "O150": [-0.21, 2.76, 2.12], "Se27": [-1.96, -2.89, -0.33], "O128": [-1.63, 0.27, 3.14], "Se2": [-3.59, -0.11, -0.31], "Se8": [-0.37, -0.07, -3.72], "W32": [2.94, 1.79, -2.04], "O185": [0.37, -0.93, 3.94], "O132": [2.37, 0.68, 3.4], "W38": [-0.35, -3.84, -2.03], "W9": [-3.63, 1.78, -1.97], "O136": [0.19, 2.31, 4.58], "Hf73": [2.19, -0.88, 4.77]}, "PBEsol's initial-state changes of the near atoms' lines, with no hole, eV": {"W17 4f": 0.48, "W20 4f": 0.51, "Se18 3d": 0.08, "W6 4f": 0.47, "Se21 3d": 0.13, "Hf94 4f": -0.61, "Se39 3d": 0.14, "Se10 3d": 0.17, "O150 1s": -0.44, "Se27 3d": 0.17, "O128 1s": -0.25, "Se2 3d": 0.18, "Se8 3d": 0.21, "W32 4f": 0.16, "O185 1s": -0.25, "O132 1s": -0.3, "W38 4f": 0.15, "W9 4f": 0.16, "Hf73 4f": -0.24}}, {"charge": "−1", "net_spin_moment_mu_B": 1, "hirshfeld_spins_in_dft's_HSE06": {"W17": 0.78}, "Fermi levels at which our DFT code's HSE06 has it lowest of the charges that stayed at the defect, in eV over the valence edge of monolayer WSe₂ where that layer comes nearest, in a gap of 1.75 eV": [1.02, 1.63], "place": "1.3 Å into the monolayer WSe₂ from interface 1", "new_bonds_angstrom": {"W6–F211": 2.1, "W20–F211": 2.11, "Hf94–F212": 1.92}, "broken_bonds_angstrom": {"Hf65–O178": 2.93}, "atoms_with_a_hole": [{"atom": "F211", "which": "added", "place": "2.1 Å into the monolayer WSe₂ from interface 1", "bonds_angstrom": {"W6": 2.096, "W20": 2.112}, "bond_angles_degrees": [100], "iao_charge": -0.48, "F 1s binding energy from the valence edge of monolayer WSe₂, eV": {"HSE06": 683.99, "r²SCAN": 684.26, "PBEsol": 684.43}}, {"atom": "F212", "which": "added", "place": "0.1 Å into the monolayer WSe₂ from interface 1", "bonds_angstrom": {"Hf94": 1.924}, "iao_charge": -0.52, "F 1s binding energy from the valence edge of monolayer WSe₂, eV": {"HSE06": 682.9, "r²SCAN": 683.18, "PBEsol": 683.37}}, {"atom": "W17", "which": "2.9 Å from the defect's centre", "place": "3.0 Å into the monolayer WSe₂ from interface 2", "bonds_angstrom": {"Se40": 2.471, "Se19": 2.488, "Se8": 2.507, "Se18": 2.508, "Se39": 2.518}, "iao_charge": 0.35, "W 4f shift, eV": {"HSE06": -0.46, "r²SCAN": -0.45, "PBEsol": -0.41}, "parts_of_PBEsol's_shift_eV": {"initial_state": -0.41, "final_state": 0.0}, "change_eV": {"HSE06": -0.55, "r²SCAN": -0.54, "PBEsol": -0.49}, "parts_of_PBEsol's_change_eV": {"initial_state": -0.51, "final_state": 0.02}}, {"atom": "O136", "which": "5.1 Å from the defect's centre", "place": "3.3 Å into the amorphous HfO₂ from interface 1", "bonds_angstrom": {"Hf58": 1.976, "Hf63": 2.131, "Hf94": 2.178}, "bond_angles_degrees": [98, 119, 124], "iao_charge": -0.78, "O 1s shift, eV": {"HSE06": -0.16, "r²SCAN": -0.14, "PBEsol": -0.16}, "parts_of_PBEsol's_shift_eV": {"initial_state": -0.23, "final_state": 0.07}, "change_eV": {"HSE06": -0.7, "r²SCAN": -0.68, "PBEsol": -0.67}, "parts_of_PBEsol's_change_eV": {"initial_state": -0.72, "final_state": 0.05}}], "near_atoms_angstrom": {"F211": [-0.61, 0.1, -0.84], "F212": [0.76, -0.05, 1.16], "W20": [-0.29, 1.79, -2.07], "W17": [1.52, -1.08, -2.23], "Hf94": [0.46, 0.9, 2.81], "W6": [-1.92, -1.0, -2.05], "Se18": [3.03, -0.11, -0.48], "Se21": [1.39, 2.71, -0.46], "Se39": [1.4, -2.87, -0.47], "Se10": [-1.9, 2.73, -0.38], "O150": [-0.09, 2.67, 2.07], "O128": [-1.51, 0.19, 3.08], "Se27": [-1.86, -2.89, -0.38], "Se2": [-3.55, -0.11, -0.36], "Se8": [-0.24, -0.1, -3.72], "O185": [0.49, -1.0, 3.9], "O132": [2.49, 0.61, 3.35], "W9": [-3.56, 1.79, -2.02], "Hf68": [-1.46, -1.69, 4.09], "O136": [0.32, 2.24, 4.52], "Hf73": [2.3, -0.94, 4.71]}, "PBEsol's initial-state changes of the near atoms' lines, with no hole, eV": {"W20 4f": 0.14, "W17 4f": -0.51, "Hf94 4f": -0.69, "W6 4f": 0.09, "Se18 3d": -0.31, "Se21 3d": -0.2, "Se39 3d": -0.25, "Se10 3d": -0.12, "O150 1s": -0.49, "O128 1s": -0.32, "Se27 3d": -0.15, "Se2 3d": -0.12, "Se8 3d": -0.18, "O185 1s": -0.32, "O132 1s": -0.36, "W9 4f": -0.12, "Hf68 4f": -0.17, "O136 1s": -0.72, "Hf73 4f": -0.29}}, {"charge": "−2", "net_spin_moment_mu_B": 0, "Fermi levels at which our DFT code's HSE06 has it lowest of the charges that stayed at the defect, in eV over the valence edge of monolayer WSe₂ where that layer comes nearest, in a gap of 1.75 eV": [1.64, 1.75], "place": "1.2 Å into the monolayer WSe₂ from interface 1", "new_bonds_angstrom": {"W6–F211": 2.09, "W20–F211": 2.14, "Hf94–F212": 1.91}, "broken_bonds_angstrom": {"Hf54–O148": 2.99, "Hf65–O178": 3.07}, "atoms_with_a_hole": [{"atom": "F211", "which": "added", "place": "2.0 Å into the monolayer WSe₂ from interface 1", "bonds_angstrom": {"W6": 2.088, "W20": 2.139}, "bond_angles_degrees": [96], "iao_charge": -0.5, "F 1s binding energy from the valence edge of monolayer WSe₂, eV": {"HSE06": 683.03, "r²SCAN": 683.33, "PBEsol": 683.51}}, {"atom": "F212", "which": "added", "place": "at interface 1", "bonds_angstrom": {"Hf94": 1.913}, "iao_charge": -0.51, "F 1s binding energy from the valence edge of monolayer WSe₂, eV": {"HSE06": 682.73, "r²SCAN": 683.02, "PBEsol": 683.21}}, {"atom": "W17", "which": "3.0 Å from the defect's centre", "place": "2.9 Å into the monolayer WSe₂ from interface 2", "bonds_angstrom": {"Se8": 2.468, "Se19": 2.472, "Se40": 2.474, "Se18": 2.505, "Se39": 2.535}, "iao_charge": 0.21, "W 4f shift, eV": {"HSE06": -1.32, "r²SCAN": -1.24, "PBEsol": -1.15}, "parts_of_PBEsol's_shift_eV": {"initial_state": -1.09, "final_state": -0.06}, "change_eV": {"HSE06": -1.41, "r²SCAN": -1.33, "PBEsol": -1.23}, "parts_of_PBEsol's_change_eV": {"initial_state": -1.18, "final_state": -0.05}}, {"atom": "O136", "which": "5.0 Å from the defect's centre", "place": "3.3 Å into the amorphous HfO₂ from interface 1", "bonds_angstrom": {"Hf58": 1.971, "Hf63": 2.131, "Hf94": 2.198}, "bond_angles_degrees": [98, 119, 124], "iao_charge": -0.78, "O 1s shift, eV": {"HSE06": -0.25, "r²SCAN": -0.23, "PBEsol": -0.25}, "parts_of_PBEsol's_shift_eV": {"initial_state": -0.33, "final_state": 0.08}, "change_eV": {"HSE06": -0.8, "r²SCAN": -0.78, "PBEsol": -0.76}, "parts_of_PBEsol's_change_eV": {"initial_state": -0.82, "final_state": 0.06}}], "near_atoms_angstrom": {"F211": [-0.72, 0.15, -0.76], "F212": [0.83, -0.11, 1.15], "W20": [-0.24, 1.72, -2.13], "Hf94": [0.5, 0.9, 2.74], "W6": [-1.87, -0.96, -2.11], "W17": [1.56, -0.98, -2.38], "Se21": [1.47, 2.68, -0.56], "Se18": [3.06, -0.09, -0.58], "Se39": [1.44, -2.79, -0.6], "Se10": [-1.85, 2.74, -0.47], "O150": [-0.03, 2.68, 2.01], "O128": [-1.46, 0.19, 3.02], "Se27": [-1.79, -2.88, -0.46], "Se2": [-3.53, -0.09, -0.43], "Se8": [-0.22, -0.09, -3.84], "O185": [0.53, -0.98, 3.86], "O132": [2.53, 0.63, 3.3], "W9": [-3.52, 1.81, -2.09], "Hf68": [-1.42, -1.68, 4.03], "O136": [0.36, 2.25, 4.46], "Hf73": [2.34, -0.93, 4.66]}, "PBEsol's initial-state changes of the near atoms' lines, with no hole, eV": {"W20 4f": -0.29, "Hf94 4f": -0.78, "W6 4f": -0.27, "W17 4f": -1.18, "Se21 3d": -0.56, "Se18 3d": -0.67, "Se39 3d": -0.6, "Se10 3d": -0.44, "O150 1s": -0.54, "O128 1s": -0.39, "Se27 3d": -0.45, "Se2 3d": -0.41, "Se8 3d": -0.5, "O185 1s": -0.4, "O132 1s": -0.43, "W9 4f": -0.38, "Hf68 4f": -0.23, "O136 1s": -0.82, "Hf73 4f": -0.36}}], "agreement_of_the_functionals_on_the_changes": {"margin": 0.1, "all methods": {"on_each_atom's_sign": {"agree": 6, "disagree": 0}, "on_each_pair's_order": {"agree": 12, "disagree": 0, "too_close_to_tell": 3}}, "r²SCAN against HSE06": {"on_each_atom's_sign": {"agree": 6, "disagree": 0}, "on_each_pair's_order": {"agree": 12, "disagree": 0, "too_close_to_tell": 3}, "mean_difference": 0.0183, "mean_absolute_difference_as_percent_of_the_mean_size": 3.7, "mean_absolute_difference_in_changes_between_atoms_as_percent_of_their_mean_size": 5.7}, "PBEsol against HSE06": {"on_each_atom's_sign": {"agree": 6, "disagree": 0}, "on_each_pair's_order": {"agree": 12, "disagree": 0, "too_close_to_tell": 3}, "mean_difference": 0.0467, "mean_absolute_difference_as_percent_of_the_mean_size": 8.4, "mean_absolute_difference_in_changes_between_atoms_as_percent_of_their_mean_size": 12.3}}, "median minutes for one hole on 32 CPUs, with each functional starting from the last one's orbitals": {"PBEsol": 4.6, "r²SCAN": 6.0, "HSE06": 38.8}, "run_times": ["single points of the ground state in VASP, in PBEsol, then r²SCAN, then HSE06, 4 runs (210 to 211 atoms): 2,476 to 5,345 s each on 32 vCPUs (AMD EPYC, Intel Xeon).", "single points with a core hole in VASP, in PBEsol, then r²SCAN, then HSE06, 18 runs (210 to 211 atoms): 1,906 to 7,363 s each on 32 vCPUs (AMD EPYC, Intel Xeon).", "single points with a core hole in VASP, in PBEsol, then r²SCAN, 2 runs (211 atoms): 609 to 1,263 s each on 32 vCPUs (Intel Xeon)."]}